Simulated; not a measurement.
{"formula": "ZrTi2PdN", "space_group": "P4/mmm", "property": "relaxed structure and formation energy", "method": {"name": "r²SCAN", "program": "dft", "known_error": "On compounds other than oxides and halides in our tests, it missed measured formation enthalpies by 0.06 eV per atom and volumes by 1.6% on average. Its competing phases and elements may have used any of our builds. Put on one zero, their energies agreed within 0.13 meV per atom in nine of ten, but about one magnetic run in fifty ended in another state."}, "notes": ["A learned potential took the relaxation's first steps, and DFT finished it. No distortion of lower symmetry was looked for, except any that an order of spins or orbitals brings, so the crystal may be unstable against one.", "The hull is built from a list of measured and predicted phases of these elements, in the same method. Most of those were relaxed by a learned potential and then loosely by DFT, which in a few left the potential's cell as it was.", "In our tests the cohesive energies of 22 transition metals missed by 0.4 eV per atom on average, and a compound carries its elements' errors in proportion.", "The states at the Fermi level are averaged over about 0.1 eV.", "Our list of phases has no other structure of this formula, so none was compared."], "values": {"formation_energy_eV_per_atom": -1.072, "energy_above_hull_meV_per_atom": 75, "cohesive_energy_eV_per_atom": 5.86, "band_gap_eV": 0.0, "states_at_fermi_level_per_eV_per_atom": 0.6, "unenhanced_sommerfeld_coefficient_mJ_per_K2_per_mol_of_atoms": 1.41, "density_g_per_cm3": 6.84, "volume_Å3_per_atom": 14.93, "magnetic_order": "none", "dimensions_of_bonding": 3, "is_polar": false, "nearest_neighbours_Å": {"Ti–N": 2.05, "Zr–N": 2.21, "Zr–Pd": 2.9}, "neighbours": {"Zr": "2 N at 2.21 Å (180° apart), 4 Pd at 2.90 Å and 8 Ti at 3.02 Å", "Ti": "2 N at 2.05 Å (180° apart), 4 Ti at 2.90 Å, 4 Zr at 3.02 Å and 4 Pd at 3.02 Å", "Pd": "4 Zr at 2.90 Å and 8 Ti at 3.02 Å [cuboctahedron]", "N": "4 Ti at 2.05 Å and 2 Zr at 2.21 Å [NTi₄Zr₂ octahedron]"}, "lowest_mixture_of_other_formulas": [{"formula": "Ti2N", "space_group": "P4_2/mnm", "share_of_atoms": 0.6, "formation_energy_eV_per_atom": -1.458, "structure_is_from": "the Materials Project"}, {"formula": "ZrPd", "space_group": "Cmcm", "share_of_atoms": 0.4, "formation_energy_eV_per_atom": -0.68, "structure_is_from": "the Materials Project"}], "energy_above_that_mixture_meV_per_atom": 75}, "structure": {"cell": {"a": 4.106, "c": 4.427}, "sites": [["Zr", "1a", 0, 0, 0], ["Ti", "2e", 0, 0.5, 0.5], ["Pd", "1c", 0.5, 0.5, 0], ["N", "1b", 0, 0, 0.5]], "relaxed_in": "r²SCAN", "before_relaxation": {"source": "a calculated one from the Alexandria database", "space_group": "P4/mmm", "cell": {"a": 4.116, "c": 4.478}, "sites": [["Zr", "1a", 0, 0, 0], ["Ti", "2e", 0, 0.5, 0.5], ["Pd", "1c", 0.5, 0.5, 0], ["N", "1b", 0, 0, 0.5]]}}, "notes_on_the_results": {"notes": ["The formation energy is relative to ω-Zr (lower in r²SCAN than its usual form), ω-Ti (lower in r²SCAN than its usual form), fcc Pd (ferromagnetic in r²SCAN, unlike the real metal; the moments lower that metal by about 10 meV per Pd atom) and N₂ molecules.", "No lower state came from starting with parallel or opposed spins. The first, coarse run had moments, which died in the relaxation."]}, "run_times": {"relaxation_and_ground_state": ["The learned potential PET-MAD, first guess at the structure, which DFT may not use (5 atoms): 19 s on 4 vCPUs (AMD EPYC).", "r²SCAN single point, 11 runs: from 6 s (5 atoms, 400 k-points, light settings) to 16 s (10 atoms, 200 k-points, spin-polarised, light settings) on 4 vCPUs (AMD EPYC), summing to 1.8 min.", "r²SCAN relaxation, 2 runs (5 atoms, 490 k-points, spin-polarised, 6 steps): 17 to 21 s each on 4 vCPUs (AMD EPYC).", "r²SCAN single point with band energies (5 atoms, 588 k-points, bands at 250 k-points): 8 s on 4 vCPUs (AMD EPYC).", "Together these used 12 vCPU-minutes."]}}